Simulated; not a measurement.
{"formula": "BaRhF5", "space_group": "P2_12_12_1", "property": "electric field gradients and quadrupole couplings", "method": {"name": "r²SCAN", "program": "dft", "known_error": "In our tests on 74 crystals, 83 quadrupole couplings of various elements lay typically 10% from the measured ones, and within 25% four times in five, though small ones can be far off."}, "notes": ["The gradients are for atoms at rest. Vzz is the tensor's principal value of largest size. A coupling is the size of eQVzz/h, for the isotope's tabulated quadrupole moment Q (Stone, IAEA, INDC(NDS)-0833, 2021). A site's number counts its element's sites in the structure's order.", "The remaining notes are on the crystal's structure and ground state.", "In our tests on compounds of Rh, Ir, Pd, Pt or Au with oxygen or a halogen, the gap in r²SCAN was typically 30 to 50% narrower than HSE06's, which may itself be too wide."], "values": {"sites": {"Ba": {"Vzz_1e21_V_per_m2": -3.2, "asymmetry": 0.77, "Vzz_axis": "towards a neighbouring F", "isotope": "137Ba", "quadrupole_coupling_size_MHz": 18.3, "highest_NQR_line_MHz": 9.99}, "Rh": {"Vzz_1e21_V_per_m2": -3.4, "asymmetry": 0.21}, "F1": {"Vzz_1e21_V_per_m2": 14.6, "asymmetry": 0.64}, "F2": {"Vzz_1e21_V_per_m2": 15.2, "asymmetry": 0.28}, "F3": {"Vzz_1e21_V_per_m2": 15.3, "asymmetry": 0.16}, "F4": {"Vzz_1e21_V_per_m2": 14.3, "asymmetry": 0.08}, "F5": {"Vzz_1e21_V_per_m2": 13.4, "asymmetry": 0.05}}}, "structure": {"cell": {"a": 4.896, "b": 5.75, "c": 14.093}, "sites": [["Ba", "4a", 0.224, 0.1652, 0.1579], ["Rh", "4a", 0.1703, 0.1502, 0.4161], ["F", "4a", 0.003, 0.3893, 0.5011], ["F", "4a", 0.0197, 0.8918, 0.4906], ["F", "4a", 0.1476, 0.6632, 0.1672], ["F", "4a", 0.1871, 0.0811, 0.8262], ["F", "4a", 0.1964, 0.5934, 0.8333]], "relaxed_in": "r²SCAN", "starting_structure": "a guess, made by putting other elements into another crystal's structure, and relaxing or resizing it with learned potentials"}, "ground_state": {"method": "r²SCAN", "program": "dft", "energy_above_hull_meV_per_atom": 0, "magnetic_order": "none"}, "run_times": {"this_property": ["r²SCAN single point with electric field gradients (28 atoms, 100 k-points): 21 s on 16 vCPUs (AMD EPYC)."]}}